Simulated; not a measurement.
{"formula": "Sc3Ni8Sn", "space_group": "R3m", "property": "Mössbauer parameters", "of": {"nucleus": "119Sn"}, "method": {"name": "r²SCAN", "program": "dft", "known_error": "In our tests its isomer shifts missed 27 measured ones by 0.12 mm/s on average, and its splittings were typically a quarter off, and too large for tin(II)."}, "notes": ["The parameters are for atoms at rest. Velocities are for the γ ray of 23.87 keV. The splitting has the sign of eQVzz, for the excited level's tabulated quadrupole moment Q of −132 mb (Stone, IAEA, INDC(NDS)-0833, 2021).", "The isomer shift is against CaSnO₃ or SnO₂, from the density at the nucleus by a straight line that is fitted to the measured shifts of 27 sites. How well it ranks similar crystals hasn't been tested.", "Spin–orbit coupling is left out, which can move the gradients at and beside Sn. In our tests it moved some heavy elements' by next to nothing, and Bi's in Bi₂Se₃ by over half."], "structure": {"cell": {"a": 4.84, "c": 23.747}, "sites": [["Sc", "3a", 0, 0, 0], ["Sc", "3a", 0, 0, 0.1262], ["Sc", "3a", 0, 0, 0.5042], ["Ni", "3a", 0, 0, 0.3137], ["Ni", "3a", 0, 0, 0.8133], ["Ni", "9b", 0.1663, 0.8337, 0.3981], ["Ni", "9b", 0.167, 0.833, 0.8963], ["Sn", "3a", 0, 0, 0.6288]], "relaxed_in": "r²SCAN", "starting_structure": "a calculated one from the Alexandria database"}, "values": {"sites": {"Sn": {"isomer_shift_mm_per_s": 1.6, "quadrupole_splitting_mm_per_s": -0.12, "Vzz_1e21_V_per_m2": 1.42, "asymmetry": 0, "Vzz_axis": "along c (towards a neighbouring Sc)"}}}, "ground_state": {"method": "r²SCAN", "program": "dft", "energy_above_hull_meV_per_atom": 11, "magnetic_order": "none"}, "notes_on_the_results": {"notes": ["By Löwdin's projections, Sn's valence shell holds 1.46 s and 3.21 p electrons, of which the p orbital along the axis of Vzz holds 1.05 electrons, and the two across it 1.08 each on average. These counts move charge from anions to cations, so they compare only between sites with like neighbours, and to about 0.03 electron. In our tests an imbalance of under 0.2 electron followed the gradient poorly. In a few test crystals an s electron was worth about +3.6 mm/s of shift, and a p electron −0.4."]}, "run_times": {"this_property": ["r²SCAN single point with electric field gradients (12 atoms, 1,323 k-points): 32 s on 16 vCPUs (AMD EPYC).", "r²SCAN single point with electric field gradients (12 atoms, 500 k-points): 53 s on 4 vCPUs (AMD EPYC).", "r²SCAN single point (12 atoms, 500 k-points): 67 s on 4 vCPUs (AMD EPYC).", "Together these used 17 vCPU-minutes."]}}